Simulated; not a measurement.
{"formula": "TlAuZrTe3", "space_group": "P2_1/m", "property": "Bader charges", "method": {"name": "r²SCAN+rVV10, with Bader's analysis of the density", "program": "our DFT code", "known_error": "In our tests on over 100 crystals, our DFT code's and VASP's mean charges of an element differed by 0.01 e in the median, and by about 0.3 e at most, in perchlorates, where our DFT code's match a calculation with all the electrons."}, "notes": ["Sites are numbered by element in the order of the structure's list, and are given only where an element's atoms differ by 0.05 e or more.", "A Bader charge is not an oxidation state: in a salt it's usually smaller, and in an alloy it also counts how the atoms share the space.", "Our own script averages the atoms' charges, and gives any maximum of the density on a bond between two like atoms of a non-metal or metalloid to those atoms.", "The values leave out spin–orbit coupling.", "The remaining notes are on the crystal's structure and ground state.", "The ground state's two gaps alone don't show whether spin–orbit coupling has inverted the bands.", "Without spin–orbit coupling, a narrow gap in r²SCAN+rVV10 of a compound of Sb, Te, Hg or Tl can be too wide as well as too narrow.", "With spin–orbit coupling a gap in r²SCAN+rVV10 is usually too narrow, unless the bands are inverted, so it needn't be nearer the real one than the gap without."], "values": {"mean_charges_e": {"Tl": 0.5, "Au": -0.37, "Zr": 1.78, "Te": -0.64}, "charges_of_unlike_sites_e": {"Te1": -0.62, "Te2": -0.38, "Te3": -0.92}, "mean_basin_volumes_Å3": {"Tl": 30.1, "Au": 23.5, "Zr": 14.8, "Te": 36.0}}, "structure": {"cell": {"a": 8.579, "b": 4.137, "c": 10.601, "beta": 110.44}, "sites": [["Tl", "2e", 0.2305, 0.25, 0.2125], ["Au", "2e", 0.4183, 0.25, 0.8922], ["Zr", "2e", 0.7924, 0.25, 0.3233], ["Te", "2e", 0.4277, 0.25, 0.6387], ["Te", "2e", 0.7733, 0.25, 0.0508], ["Te", "2e", 0.945, 0.25, 0.6249]], "relaxed_in": "r²SCAN+rVV10", "starting_structure": "a calculated one from the Alexandria database"}, "ground_state": {"method": "r²SCAN+rVV10", "program": "our DFT code", "energy_above_hull_meV_per_atom": 0, "magnetic_order": "none"}, "run_times": {"this_property": ["Our DFT code, r²SCAN+rVV10 single point with Bader charges (12 atoms, 120 k-points): 17 s on 16 vCPUs (Intel Xeon)."]}}